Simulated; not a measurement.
{"formula": "KNa2TlI4", "space_group": "P2/m", "property": "effective masses", "method": {"name": "r²SCAN+rVV10 without spin–orbit coupling or phonons, as the bare bands' conductivity masses, averaged over each edge's carriers at 300 K", "program": "The DFT code and BoltzTraP2 26.3.1", "known_error": "Without spin–orbit coupling, masses in compounds of Tl, Pb, Bi, Po or At can be far off, and in our tests on two lead chalcogenides were about four times the measured ones or more."}, "notes": ["A carrier's mass is the harmonic mean over directions.", "The distance to the next band is the least at one k-point, among the states within 0.1 eV of the edge.", "Spin–orbit coupling on its heavy atoms can change the masses markedly.", "Coordinates of k are in the reciprocal axes of the conventional cell.", "The remaining notes are on the crystal's structure and ground state.", "Without spin–orbit coupling, the gap in r²SCAN+rVV10 of a halide of Tl or Pb is typically about 10% too narrow.", "With spin–orbit coupling a gap in r²SCAN+rVV10 is usually too narrow, so it needn't be nearer the real one than the gap without."], "structure": {"cell": {"a": 8.118, "b": 4.686, "c": 8.334, "beta": 108.95}, "sites": [["K", "1a", 0, 0, 0], ["Na", "1f", 0, 0.5, 0.5], ["Na", "1g", 0.5, 0, 0.5], ["Tl", "1e", 0.5, 0.5, 0], ["I", "2m", 0.2408, 0, 0.7239], ["I", "2n", 0.258, 0.5, 0.2753]], "relaxed_in": "r²SCAN+rVV10", "starting_structure": "a calculated one from the Alexandria database"}, "values": {"electron_mass_mₑ": 0.58, "electron_masses_by_direction_mₑ": {"at 6° from [101]": 0.31, "along b": 1.0, "at 8° from [10−1]": 1.1}, "electron_density_of_states_mass_mₑ": 0.73, "effective_density_of_conduction_states_at_300_K_per_cm3": 1.6e+19, "conduction_bottom_at": "zone-boundary point k = (0.5, 0.5, −0.5)", "distance_to_the_next_conduction_band_eV": 0.47, "hole_mass_mₑ": 1.3, "hole_masses_by_direction_mₑ": {"at 16° from the normal to the ab plane": 0.61, "along b": 2.5, "at 16° from a": 5.1}, "hole_density_of_states_mass_mₑ": 3.1, "effective_density_of_valence_states_at_300_K_per_cm3": 1.4e+20, "valence_top_at": "near k = (0, 0.07, 0.5)", "distance_to_the_next_valence_band_eV": 0.57}, "ground_state": {"method": "r²SCAN+rVV10", "program": "dft", "energy_above_hull_meV_per_atom": 14, "magnetic_order": "none"}, "run_times": {"this_property": ["r²SCAN+rVV10 single point with band energies, 2 runs (8 atoms, 32 k-points): 9 s (bands at 1 k-point) and 15 s (bands at 52 k-points) on 4 vCPUs (Intel Xeon).", "r²SCAN+rVV10 single point with band energies, 5 runs (8 atoms, 32 k-points): from 7 s (bands at 268 k-points) to 19 s (bands at 264 k-points) on 16 vCPUs, summing to 59 s.", "BoltzTraP2, band interpolation and Boltzmann transport (8 atoms, 2 bands, 832 irreducible k-points): 24 s on 4 vCPUs (AMD EPYC).", "Together these used 19 vCPU-minutes."]}}